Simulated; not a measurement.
{"formula": "MgZn3S4", "space_group": "I-42m", "property": "point defect", "of": {"defect": "S vacancy"}, "method": {"name": "DD-RSH-CAM supercell at one k-point, with the atoms held where r²SCAN left them after a search in PBEsol, and corrected for its size", "program": "VASP 6.6.1, with our DFT code for the band gap and the permittivities, and pydefect 0.10.1 for the correction", "known_error": "Seven anion vacancies' levels were 0.2 eV from measured ones on average."}, "notes": ["Charges from +2 to −2 were calculated, in a supercell of 48 atoms whose images lie 10.2 Å apart. There, at one mean-value k-point, away from Γ, VASP relaxed 13 defect structures with PBEsol, and then, with r²SCAN, the best at each charge that the defect held. A relaxation stops, often at its first step in the second functional, once it is predicted to gain under 4 meV more in the first or 8 meV in the second, and that gain is counted. One that runs out of steps may have up to 50 meV left. The size correction (after Kumagai and Oba) uses a static permittivity of 7.9 to 8.0 by axis.", "The remaining notes are on the crystal's structure and ground state.", "The gap in r²SCAN is typically 20 to 30% too narrow, by our tests."], "caution": "Some of these results are doubtful; see the notes after them.", "values": {"host_band_gap_eV": 4.41, "stable_charges": [2, 0, -1, -2], "transition_levels": [{"charges": "+2/0", "above_valence_band_eV": 2.24, "below_conduction_band_eV": 2.17}, {"charges": "0/-1", "above_valence_band_eV": 3.97, "below_conduction_band_eV": 0.44}, {"charges": "-1/-2", "above_valence_band_eV": 4.23, "below_conduction_band_eV": 0.18}]}, "structure": {"cell": {"a": 5.459, "c": 10.907}, "sites": [["Mg", "2a", 0, 0, 0], ["Zn", "2b", 0, 0, 0.5], ["Zn", "4d", 0, 0.5, 0.25], ["S", "8i", 0.2423, 0.2423, 0.3718]], "relaxed_in": "r²SCAN", "starting_structure": "a calculated one from the Alexandria database"}, "ground_state": {"method": "r²SCAN", "program": "our DFT code", "energy_above_hull_meV_per_atom": 17, "magnetic_order": "none"}, "notes_on_the_results": {"notes": ["VASP then ran DD-RSH-CAM on five of the defect's structures and on the perfect cell, with the atoms held. Those are the states that were stable in r²SCAN or might become so, and the hybrid hasn't tested any other charge. The valence-band top is the perfect cell's highest level, moved by r²SCAN's step from its k-point to the true top, and the gap of 4.4 eV is DD-RSH-CAM's by our DFT code. DD-RSH-CAM's share of exact exchange falls from 100% at short range to 20% at long range, which is the inverse of the crystal's electronic permittivity, and is half way between at 0.4 Å.", "As the Fermi level rises through the gap, the defect's charge goes from +2 to 0, then −1, then −2. (+2/0) lies 2.24 eV above the valence-band top and 2.17 eV below the conduction-band bottom. It takes more than one electron at once (negative U), and there the charge +1 lies 0.24 eV higher. (0/−1) lies 3.97 eV above the valence-band top and 0.44 eV below the conduction-band bottom. (−1/−2) lies 4.23 eV above the valence-band top and 0.18 eV below the conduction-band bottom.", "Counting from the valence-band top, the study from r²SCAN's energies, in HSE06's gap of 3.6 eV, has (+2/0) at 1.82 eV; (0/−1) at 3.22 eV; (−1/−2) at 3.52 eV. That puts (+2/0) 1.80 eV, (0/−1) 0.39 eV and (−1/−2) 0.09 eV below HSE06's conduction-band bottom.", "At a charge of +2, its 3 nearest Zn (at first 2.34 Å away) move about 0.6 Å outwards, and its nearest Mg (at first 2.43 Å away) moves about 0.55 Å outwards. At a charge of 0, its 3 nearest Zn (at first 2.34 Å away) move by 0.1 to 0.6 Å inwards, and its nearest Mg (at first 2.43 Å away) moves about 0.3 Å inwards. At a charge of −1, with one unpaired electron and 55% of the atoms' spin on three Zn, its 3 nearest Zn (at first 2.34 Å away) move by 0.3 to 0.5 Å inwards, and its nearest Mg (at first 2.43 Å away) moves about 0.45 Å inwards. At a charge of −2, its 3 nearest Zn (at first 2.34 Å away) move about 0.45 Å inwards, and its nearest Mg (at first 2.43 Å away) moves about 0.4 Å inwards.", "That near the conduction-band bottom, and at so high a charge, (−1/−2) may not lie in the gap at all, given the error of the correction for the cell's size."]}, "run_times": {"this_property": ["Our DFT code, r²SCAN DFPT permittivity and Born charges with their ground state (8 atoms, 5×5×5 k-mesh, further k-points of its own for the field's response): 6 s on 16 vCPUs (AMD EPYC).", "Our DFT code, RPA@r²SCAN dielectric matrix at one q-point with its ground state (8 atoms, 4 k-points, 678 empty bands, 150 eV screening cutoff): 18 s on 16 vCPUs (Intel Xeon).", "Our DFT code, DD-RSH-CAM single point (8 atoms, 75 k-points): 23 s on 16 vCPUs (AMD EPYC).", "Our DFT code, r²SCAN single point (8 atoms, 75 k-points): 7 s on 4 vCPUs (AMD EPYC).", "Our DFT code, HSE06 single point (8 atoms, 75 k-points): 20 s on 16 vCPUs (AMD EPYC).", "Our DFT code, r²SCAN single point with band energies (8 atoms, 147 k-points, bands at 4 k-points): 10 s on 4 vCPUs (AMD EPYC).", "Our DFT code, r²SCAN DFPT Γ-point phonons, permittivity and Born charges with their ground state (8 atoms, 5×5×5 k-mesh, further k-points of its own for the field's response): 21 s on 16 vCPUs (AMD EPYC).", "pydefect, finite-size charge corrections, 18 runs: 2 to 3 s each on 4 vCPUs, summing to 39 s.", "Its runs, timed or not, include those on the perfect crystal, and the semilocal search for the defect's structures."]}}